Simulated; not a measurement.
{"formula": "MnCoNi2", "space_group": "P4/mmm", "property": "plasma frequency and Fermi velocity", "method": {"name": "r²SCAN", "program": "The DFT code and BoltzTraP2 26.3.1", "known_error": "In our tests on 28 metals, its plasma frequencies missed the measured ones by 13% in the median and were mostly too high, most of all in the magnets Fe and FeSn, at 1.7 and 2.6 times the measured."}, "notes": ["BoltzTraP2 interpolated the bands from 955 irreducible k-points. The sums over the Fermi surface are at 300 K, without spin–orbit coupling. The plasma frequency is Drude's, unscreened. All electrons are taken to have one mean free path λ, which isn't calculated. Correlations that make electrons heavier are left out.", "These are the figures of the magnetic order that is given, and can change much with that order.", "The remaining notes are on the crystal's structure and ground state.", "r²SCAN puts the magnetic metals Cr, Fe and Co too low in energy beside many of their compounds, so one that has been made can seem unstable, most of all where that element is among its competing phases.", "r²SCAN can give a metal moments that are too large, or that the real one lacks, and can choose the wrong order."], "structure": {"cell": {"a": 3.628, "c": 3.469}, "sites": [["Mn", "1a", 0, 0, 0], ["Co", "1c", 0.5, 0.5, 0], ["Ni", "2e", 0, 0.5, 0.5]], "relaxed_in": "r²SCAN", "starting_structure": "a calculated one from the Alexandria database"}, "values": {"plasma_frequency_eV": 6.32, "rms_fermi_velocity_1e5_m_per_s": 5.93, "resistivity_times_mean_free_path_1e-16_ohm_m2": 8.42, "lowest_plasma_frequency_eV": 6.23, "highest_plasma_frequency_eV": 6.5, "resistivity_times_mean_free_path_along_best_axis_1e-16_ohm_m2": 7.9, "resistivity_times_mean_free_path_along_worst_axis_1e-16_ohm_m2": 8.71, "spin_polarisation_of_current_percent": 49}, "ground_state": {"method": "r²SCAN", "program": "dft", "energy_above_hull_meV_per_atom": 51, "magnetic_order": "ferromagnetic"}, "notes_on_the_results": {"notes": ["The plasma frequency is 6.23 eV in the ab plane and 6.50 along c, with a root mean square of 6.32.", "The resistivity times λ is 8.71 × 10⁻¹⁶ Ω m² in the ab plane and 7.90 along c, with a harmonic mean of 8.42.", "The mean plasma frequency is 5.46 eV for the majority spin and 3.19 eV for the minority spin, which add in squares. In these sums the two spins have 0.15 and 0.34 states per eV and atom, with root-mean-square velocities of 9.23 and 3.60 × 10⁵ m/s. With one relaxation time, the current's spin polarisation is 49%, in favour of the majority spin."]}, "run_times": {"this_property": ["r²SCAN single point with band energies (4 atoms, 4,394 k-points, bands at 150 k-points, spin-polarised): 31 s on 4 vCPUs (AMD EPYC).", "r²SCAN single point with band energies, 5 runs (4 atoms, 4,394 k-points, spin-polarised): from 13 s (bands at 477 k-points) to 16 s (bands at 385 k-points) on 16 vCPUs (AMD EPYC), summing to 72 s.", "BoltzTraP2, band interpolation and Boltzmann transport, 3 runs (4 atoms, 11 bands): from 24 s (385 irreducible k-points) to 37 s (955 irreducible k-points) on 4 vCPUs (AMD EPYC), summing to 87 s.", "Together these used 27 vCPU-minutes."]}}